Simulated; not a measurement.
{"formula": "Mg2In3Bi4", "space_group": "C2/m", "property": "orbital make-up of the electronic states", "method": {"name": "r²SCAN+rVV10, with Löwdin's projections of the states", "program": "our DFT code", "known_error": "In our tests on 61 crystals, our DFT code and VASP agreed within 0.05 eV on a centre and 1 point on a share nine times in ten, but another choice of orbitals often changes a share by 10 to 60% of itself, and typically moves a centre by 0.1 eV, or by 0.3 for an early metal's d and 0.7 for a metal's p."}, "notes": ["Our DFT code projects the states on free atoms' orbitals, made orthogonal by Löwdin's method, and our own script averages over energy, so counts and shares are approximate.", "A shell's centre is the mean energy of the middle 80% of its filled states, over all its element's atoms, and its marks are the means around their 10% and 90% points. Its count includes its share of the bonds, so a formally empty shell has one too.", "Energies are from the Fermi level, and states are counted down to −17 eV. A shell may have gaps between its marks, so its centre is a mean and needn't be a level. Weight in a distant band can pull a mark far out, and the centre too.", "Densities of states are of both spins, and are converged to about 5%, except beside narrow peaks and in dips. Those at the Fermi level are averaged over about 0.1 eV, so beside a steep edge they take in its tail.", "The rest of the states lies in shells that aren't named, such as most elements' outer s, or in no orbital, as between the atoms. Most metals' empty p shells aren't projected on, so their neighbours' counts and shares take in part of that weight.", "These states are calculated without spin–orbit coupling, which would split Bi 6p and In 5p."], "structure": {"cell": {"a": 17.07, "b": 3.356, "c": 11.149, "beta": 125.92}, "sites": [["Mg", "4i", 0.2904, 0, 0.9228], ["In", "2a", 0, 0, 0], ["In", "4i", 0.3835, 0, 0.4504], ["Bi", "4i", 0.0799, 0, 0.7996], ["Bi", "4i", 0.3275, 0, 0.6994]], "relaxed_in": "r²SCAN+rVV10", "starting_structure": "a calculated one from the Alexandria database"}, "values": {"filled_shells": {"In 5s": {"electrons_per_atom": 1.5, "centre_eV": -4.43, "lower_mark_eV": -7.1, "upper_mark_eV": -0.9}, "In 5p": {"electrons_per_atom": 1.6, "centre_eV": null, "lower_mark_eV": null, "upper_mark_eV": -0.8}, "Bi 6s": {"electrons_per_atom": 1.8, "centre_eV": -10.75, "lower_mark_eV": -12.0, "upper_mark_eV": -5.9}, "Bi 6p": {"electrons_per_atom": 3.5, "centre_eV": -2.49, "lower_mark_eV": -5.6, "upper_mark_eV": -0.6}}, "states_at_the_fermi_level_per_eV_per_atom": 0.32, "mean_states_per_eV_per_atom_in_ranges_from_the_fermi_level": {"−1.5 to 0 eV": 0.53, "−0.3 to 0 eV": 0.34, "0 to 0.3 eV": 0.34, "0 to 1.5 eV": 0.39}, "shares_at_the_fermi_level_percent": {"Bi 6p": 59, "In 5p": 16, "In 5s": 13, "Bi 6s": 3, "the rest": 8}, "states_at_the_fermi_level_per_eV_per_atom_of_its_element": {"In 5s": 0.12, "In 5p": 0.16, "Bi 6s": 0.025, "Bi 6p": 0.42}}, "ground_state": {"method": "r²SCAN+rVV10", "program": "our DFT code", "energy_above_hull_meV_per_atom": 127, "magnetic_order": "none"}, "notes_on_the_results": {"notes": ["Part of In 5p lies far down, among the s bands, which pull its lower mark down to −10.9 eV, and can pull its centre too, which comes out at −3.70 eV, so neither is given as a value.", "Within 1.5 eV of the Fermi level the density of states, per eV and atom and averaged over about 0.1 eV, is highest (0.69) at −1.05 eV. Within 1.5 eV of the Fermi level it is lowest (0.32) at the Fermi level."]}, "run_times": {"this_property": ["Our DFT code, r²SCAN+rVV10 single point with density of states (9 atoms, 11×11×11 k-mesh, 20×20×20 k-mesh for the density of states): 5.8 min on 16 vCPUs (Intel Xeon)."]}}